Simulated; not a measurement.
{"formula": "C5H6O4", "space_group": "P-1", "property": "lattice thermal conductivity", "of": {"temperature_K": 600}, "method": {"name": "the phonons' Boltzmann equation with three-phonon, four-phonon and isotope scattering, and wave-like tunnelling between branches, on forces from r²SCAN+rVV10", "program": "The DFT code, phono3py 4.13 and FourPhonon 1.3, with our own scripts for the force constants", "known_error": "In our tests near 300 K, some in PBEsol, crystals that were too anharmonic for this method or had imaginary modes came out at 0.3 to 4 times the measured value."}, "notes": ["An element's sites are numbered in the order in which the structure lists them.", "Wavevectors q are in the reciprocal axes of the conventional cell.", "The remaining notes are on the crystal's structure and ground state.", "In a crystal of molecules, the gap in r²SCAN+rVV10 was typically 35 to 45% narrower than by G₀W₀ in our tests."], "caution": "Some of these results are doubtful; see the notes after them.", "structure": {"cell": {"a": 5.488, "b": 6.882, "c": 7.816, "alpha": 91.86, "beta": 68.05, "gamma": 80.61}, "sites": [["C", "2i", 0.0894, 0.4383, 0.1813], ["C", "2i", 0.1046, 0.7964, 0.1324], ["C", "2i", 0.166, 0.6241, 0.2316], ["C", "2i", 0.2716, 0.6319, 0.3602], ["C", "2i", 0.3552, 0.8011, 0.425], ["H", "2i", 0.125, 0.5366, 0.7903], ["H", "2i", 0.1359, 0.3202, 0.2598], ["H", "2i", 0.1981, 0.3891, 0.0338], ["H", "2i", 0.2423, 0.9364, 0.9237], ["H", "2i", 0.3086, 0.4986, 0.4238], ["H", "2i", 0.3894, 0.0702, 0.4104], ["O", "2i", 0.1254, 0.1124, 0.8204], ["O", "2i", 0.3073, 0.8271, -0.0124], ["O", "2i", 0.301, 0.9716, 0.3649], ["O", "2i", 0.4721, 0.7765, 0.5332]], "relaxed_in": "r²SCAN+rVV10", "starting_structure": "a measured one from the Crystallography Open Database"}, "values": {"conductivity_W_per_m_K": null}, "ground_state": {"method": "r²SCAN+rVV10", "program": "dft", "energy_above_hull_meV_per_atom": 173, "magnetic_order": "none"}, "notes_on_the_results": {"notes": ["The conductivity isn't settled, since the calculation gives its phonons a mean width of 39.1% of their frequencies, counting none as over 100%, which is too wide for the method, whose limit is 8%. That width may be the method's error, since the crystal has stiff bonds, with phonons up to 3179 cm⁻¹, and where such bonds swing, as in a molecular ion, this method can overstate four-phonon scattering. Without four-phonon scattering, whose calculated rates are unsure once they are so high, the mean width would be 7.2%. The fitted force constants give no imaginary phonon.", "Much of the heat would pass by tunnelling between modes, which this method overestimates in a crystal of weakly bound layers, chains or molecules. The solution itself came to 3.02 W/(m K), as a mean over directions. That and the figures below may be far off, and count as no values. In our tests, crystals that were too anharmonic mostly came out at 0.4 to 0.9 times their measured conductivities, but CuI at 4 times. The force constants were fitted to the forces in 142 randomly displaced supercells, with Born charges found by perturbation theory with r²SCAN.", "By direction, the solution came to 3.29 W/(m K) along a, 2.59 along b and 3.37 along c, and its principal values are 2.39, 2.86 and 3.82. The lowest lies 24° from b. The lowest isn't settled, since much of it is tunnelling between modes, which this method overestimates across weakly bound layers or chains. The middle principal value, 2.86, may be too high, since 99% of it is tunnelling between modes, which this method overestimates across weakly bound chains or molecules.", "The heat capacity is 2.90 MJ/(m³ K). In displacements as large as classical thermal motion's, the cubic forces are 19% of the harmonic ones. The strongest bonds set that figure, which says little of a loosely held atom. Over all the modes, most of which carry little heat, the phonons' widths are on average 39.1% of their frequencies, and would be 7.2% without four-phonon scattering. Four-phonon collisions make 59% of the scattering of those that carry the heat.", "Half of the heat is carried by phonons below 76 cm⁻¹, and nine tenths below 369, in a spectrum that reaches 3179 and whose widest gap runs from 1741 to 2671. Half is carried by free paths of over 0.33 nm, in modes that hold 2.0% of the heat capacity. Half is carried by phonons that are faster than 2.1 km/s, and half by those that live longer than 0.18 ps. These medians follow whichever modes still carry the heat, so more scattering can raise them.", "By frequency, in steps of 100 cm⁻¹ from zero, the shares of the heat are 57, 17, 6, 11, 0, 0, 3 and 0%, with 5% above 800. By branch, counted from the lowest at each wavevector, the first 6 carry 23, 15, 8, 5, 3 and 2%, and the other 84 together 45%.", "These are the 8 modes with the largest shares of the heat on this mesh of 175 wavevectors, each with its number of equivalent wavevectors, its frequency, speed and lifetime, and their joint share: branch 2 at q = (1/7, 0, 1/7), ×2, 34 cm⁻¹, 4.2 km/s, 0.68 ps, 4.3%; branch 2 at q = (1/7, 1/5, 1/7), ×2, 28 cm⁻¹, 3.5 km/s, 0.97 ps, 4.2%; branch 1 at q = (1/7, 0, −9/35), ×2, 23 cm⁻¹, 3.5 km/s, 1.2 ps, 3.9%; branch 3 at q = (1/7, 0, 1/7), ×2, 43 cm⁻¹, 4.5 km/s, 0.48 ps, 3.4%; branch 2 at q = (1/7, 0, −2/35), ×2, 17 cm⁻¹, 2.9 km/s, 0.62 ps, 1.8%; branch 1 at q = (0, 1/5, 1/5), ×2, 30 cm⁻¹, 2.3 km/s, 1.0 ps, 1.7%; branch 1 at q = (2/7, −2/5, 2/7), ×2, 38 cm⁻¹, 2.9 km/s, 0.69 ps, 1.3%; branch 1 at q = (0, 1/5, 0), ×2, 13 cm⁻¹, 2.4 km/s, 0.45 ps, 1.1%. The modes nearest Γ also stand for the longer waves that the mesh misses, so their shares, and those of the lowest frequencies, depend on the mesh. The four-phonon rates are sampled at random, so the lifetime and share of a mode that is scattered mostly that way can be far off.", "It would be 13% higher without four-phonon scattering, the same with one isotope of each element, and the same by relaxation times, which treat every collision as resisting the flow. Tunnelling between modes gives 97% of it, or 2.9 W/(m K), which is left out of the shares of the heat above. In grains of 100 nm, whose walls scatter every phonon, it is 3.02 W/(m K), or 100% as much. That includes 2.9 W/(m K) of tunnelling, which was calculated again with the walls' scattering added to the modes' widths. Of the heat in those grains, tunnelling aside, half is carried below 76 cm⁻¹ and nine tenths below 370, and the lowest three branches carry 45%. Tunnelling isn't calculated again for the mean values without four-phonon scattering and with one isotope of each element, but is held at 2.9 W/(m K).", "By the fitted force constants, the lowest optical mode at Γ is 58 cm⁻¹, with 95% of its kinetic energy on O (50% on O2 and 40% on O1); and the lowest mode of the waves that double the cell, at q = (1/2, 1/2, 0), is 29 cm⁻¹, with 49% of its kinetic energy on C (11% on C1 and 10% on C3) and 46% on O (16% on O3 and 14% on O4). Under 40 cm⁻¹ the fit can be off by tens of cm⁻¹, and can hide a weak instability. A mode can be low because its atoms are heavy, so these shares needn't show which atom is held most loosely.", "At 600 K its phonons are strongly damped. Heat then also shifts their frequencies, which is left out, and can change the value by a third or more. The widths and the four-phonon share may be too high, and the conductivity too low, since the crystal has stiff bonds, with phonons up to 3179 cm⁻¹, and where such bonds swing, as in a molecular ion, this method can overstate four-phonon scattering. Hydrogen's zero-point motion is large, and its effect on the force constants is left out. In our test, r²SCAN gave LiH 1.5 times its measured conductivity, and NaH 3 times a pressed pellet's.", "In its harmonic spectrum, by frozen waves, a mode at Γ or on the zone's boundary is too soft, beside the calculation's noise, to be sure of its frequency or that it's real.", "The remaining notes are on the crystal's structure and ground state.", "Its volume ends 10% smaller than in the measured structure from which it began. The calculation leaves out thermal and zero-point expansion.", "Learned potentials relaxed some other structures of this formula and put them higher, and DFT didn't calculate them, so one may still be lower."]}, "run_times": {"this_property": ["Drawing of randomly displaced supercells: 8 s on 4 vCPUs (AMD EPYC).", "r²SCAN+rVV10 single point, 146 runs: from 4 s (90 atoms, 4 k-points) to 29 s (150 atoms, 6 k-points) on 16 vCPUs (Intel Xeon), summing to 29 min.", "r²SCAN DFPT permittivity and Born charges with their ground state (30 atoms, 45 k-points, further k-points of its own for the field's response): 19 s on 16 vCPUs (Intel Xeon).", "phono3py and FourPhonon, phonon Boltzmann transport with three-phonon scattering and randomly sampled four-phonon processes, after a fit of force constants to given forces (30 atoms, 175 three-phonon q-points): 28 min on 32 vCPUs (AMD EPYC).", "Together these used 23 vCPU-hours."]}}